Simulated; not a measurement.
{"step": "Ni(iPr-amd)* + H* → Ni* + HiPr-amd*", "abbreviations": {"HiPr-amd": "N,N'-diisopropylacetamidine, C8H18N2", "iPr-amd": "N,N'-diisopropylacetamidinate, C8H17N2"}, "face": "NiSi(111)", "about": "Part of a network of reactions for the thermal atomic layer deposition of NiSi on itself. The slab was cut from the crystal at rev-vdW-DF2's lattice (a = 5.156, b = 3.364, c = 5.600 Å), and is 8.2 Å thick, with its lowest 57% of atoms held and Ni and Si outermost. In rev-vdW-DF2 it had the lowest surface energy, by only 1 to 3%, of 39 endings of 9 low-index faces that aren't polar, each in its smallest cell, at chemical potentials midway between those of the film's equilibria with its two neighbouring solids. In rev-vdW-DF2's tests of this slab with Cl, CO and an adatom, a finer k-mesh than the energies' moved an energy of adsorption by up to 0.01 eV (0.8%), a wider cell (where the site was the same) by 0.009 eV (0.7%), and more held layers by 0.03 eV (2.3%), where the percentages are of those energies' mean size.", "method": "Plane-wave PAW DFT in our DFT code. rev-vdW-DF2 made the structures and vibrations, from starts that learned potentials proposed, and r²SCAN+rVV10, optB88-vdW and RPBE are single points on those structures. optB88-vdW is close kin to rev-vdW-DF2, so their agreement shows little, and RPBE has no dispersion, so it binds large fragments too weakly. A star marks what is adsorbed. Each fragment is alone in its cell on a clean face, where a film that grows is crowded and rough. Energies are electronic, with no zero-point energy unless they say so. The slab is Ni56Si64, with its lowest 68 atoms held, in a cell of 1.54 nm² by 27.5 Å, with a dipole correction. Its k-mesh is 2×2 shifted for structures and 3×3 shifted for energies, which are extrapolated from a Gaussian smearing of 0.2 eV. Each energy had a search for lower electronic states. rev-vdW-DF2's also tested for a magnet, and the other methods have spin only where it found one. Wavenumbers are with the slab held still, so by the reduced mass the stretch of a bond to one of its atoms is too low, by up to about half where that atom is much the lighter. Reactants and products are each at their lowest found, and apart, from runs that aren't among those timed here. Atoms count as bonded within 1.22 times the sum of their covalent radii plus 0.1 Å, and hollows of different stacking aren't told apart.", "search": "The learned potential PET-MAD began 64 scans, and refined the lowest, which it also tried at 24 other places. Another learned potential climbed from 32 copies of the lowest tops. DFT tried 2 of the lowest paths, and a lower one may exist. Moves between sites and conformers are taken to be faster than the step. One calculator jumped between all these structures, which is the likely cause of any warning on its trajectory's energy.", "known_errors": ["Against 15 barriers of small molecules on Ru, Rh, Ir and NiAl, derived from measurements (three are those of functionals that match molecular beams, one of them RPBE), the mean absolute error was 0.41 eV (46% of the mean size) in rev-vdW-DF2, 0.50 (55%) in r²SCAN+rVV10, 0.35 (39%) in optB88-vdW and 0.16 (18%) in RPBE. On average rev-vdW-DF2 put the 7 from the gas 0.56 eV (77%) too low, the 5 splittings on the surface 0.29 eV (31%) too low and the 3 recombinations 0.28 eV (22%) too high. In rev-vdW-DF2, 29 differences between them of over 0.2 eV (0.87 on average) were 58% off, and 86% had the right sign. So rev-vdW-DF2 missed our pass mark (0.2 eV and 25%, with differences under 50% off and 85% right in sign). RPBE met it. Trends between faces are barely tested. No measured case had a halogen, a precursor or a large ligand, or was on Mo or a silicide.", "In all 26 whole reactions that were checked against tabulated enthalpies (of metal halides, carbonyls and RuO₄), all four methods put the way from the gaseous precursor to the film too far uphill, by a mean 1.6 to 1.9 eV a molecule (47% to 57% of the mean size). Their spread doesn't show this error, and how it's shared among the steps is unknown.", "A random 162 steps were searched again on PET-MAD alone, about three times as hard and from another seed. In rev-vdW-DF2 its top was over 0.1 eV lower (about 14% of a typical barrier) in 24, and that much higher in 11. Only 10 of the lower ones were converged saddles that lead to the products, and those were at most 0.5 eV lower.", "As a test of the program alone, VASP made r²SCAN+rVV10 single points on the same structures for 1099 steps of smaller fragments without spin. Its barriers differed from our DFT code's by a mean 0.004 eV (0.6% of their mean size), and by at most 0.03."], "outcome": "In DFT a rough band between a minimum of the reactants and one of the products showed no saddle above both, so the top is the highest minimum on it.", "top_above_the_reactants_eV": {"r²SCAN+rVV10": 2.07, "optB88-vdW": 1.95, "RPBE": 1.67}, "reaction_energy_eV": {"rev-vdW-DF2": 0.31, "r²SCAN+rVV10": 0.3, "optB88-vdW": 0.39, "RPBE": 0.73, "range": "0.43 eV, 99% of their mean size (0.09 eV without RPBE)", "signs": "agree"}, "rates": {"about": "By transition-state theory, at kT/h over the highest in free energy of the top and the two sides, with no tunnelling, diffusion or count of equivalent paths. Where two fragments meet, a constant is per site, and is to be multiplied by both coverages. The adsorbate's atoms vibrate harmonically on a rigid slab, with imaginary modes and those under 50 cm⁻¹ raised to that, which understates the entropy of what is loosely bound.", "°C": [200, 300, 400], "forward": {"rev-vdW-DF2_zero_point_change_to_the_top_eV": 0.07, "rev-vdW-DF2_prefactor_over_the_top_at_300_°C_per_s": "1.3e+14", "log10_rate_constant_per_s": {"rev-vdW-DF2": [-7.2, -3.4, -0.7], "r²SCAN+rVV10": [-8.7, -4.6, -1.8], "optB88-vdW": [-7.5, -3.6, -0.9], "RPBE": [-4.5, -1.2, 1.2], "range": [4.2, 3.4, 3.0], "range_without_RPBE": [1.5, 1.2, 1.1]}}, "backward": {"rev-vdW-DF2_zero_point_change_to_the_top_eV": -0.04, "rev-vdW-DF2_prefactor_over_the_top_at_300_°C_per_s": "1.7e+15", "log10_rate_constant_per_s": {"rev-vdW-DF2": [-1.7, 1.4, 3.6], "r²SCAN+rVV10": [-3.4, 0.0, 2.4], "optB88-vdW": [-1.2, 1.8, 3.9], "RPBE": [5.4, 7.2, 8.5], "range": [8.8, 7.2, 6.1], "range_without_RPBE": [2.2, 1.8, 1.5]}}}, "in_rev-vdW-DF2": {"apart": {"Ni(iPr-amd)*": "Ni to 2 Ni and 3 Si; N to 1 Si", "H*": "H to 1 Si", "Ni*": "Ni to 3 Ni and 3 Si", "HiPr-amd*": "C to 1 Si; N to 1 Si (×2)"}, "along_the_path": {"before": {"eV_against_the_top_on_the_structures_mesh": -1.29, "parting_Ni1–N7_Å": 1.93, "forming_N18–H29_Å": 3.06, "bonded": "Ni to 2 Ni and 3 Si; N to 1 Si; H to 1 Ni and 1 Si"}, "top": {"eV_against_the_top_on_the_structures_mesh": 0.0, "parting_Ni1–N7_Å": 4.27, "forming_N18–H29_Å": 1.03, "bonded": "Ni to 3 Ni and 3 Si; N to 1 Si"}, "after": {"eV_against_the_top_on_the_structures_mesh": 0.0, "parting_Ni1–N7_Å": 4.27, "forming_N18–H29_Å": 1.03, "bonded": "Ni to 3 Ni and 3 Si; N to 1 Si"}}, "at_the_top": {"bonds_to_the_slab_Å": {"Ni1–Si(s)": [2.18, 2.24, 2.31], "Ni1–Ni(s)": [2.38, 2.58, 2.59], "N18–Si(s)": [2.13]}, "own_bonds_Å": {"C2–C6": 1.5, "C6–N7": 1.26, "N7–C8": 1.46, "C8–C10": 1.53, "C8–C14": 1.53, "C6–N18": 1.47, "N18–C19": 1.52, "C19–C21": 1.52, "C19–C25": 1.52}, "bader_charge_e": -0.41, "bader_charges_e": {"Ni1": -0.39, "C2": -0.01, "C6": 0.98, "N7": -1.11, "C8": 0.36, "C10": 0.03, "C14": 0.02, "N18": -1.09, "C19": 0.27, "C21": 0.03, "C25": 0.02}, "work_function_eV": {"clean": 4.92, "with_it": 3.85}, "d_band_centre_of_the_bonded_atoms_when_clean_eV": -2.14, "largest_move_of_a_slab_atom_Å": 0.23, "wavenumbers_cm-1": "11 29 39 50 68 90 94 101 121 133 143 155 187 216 223 234 246 248 254 276 303 356 378 425 448 482 508 581 636 719 796 848 885 904 911 929 932 939 981 987 1047 1095 1102 1116 1134 1141 1170 1173 1291 1297 1318 1324 1336 1345 1352 1363 1370 1374 1404 1414 1418 1427 1429 1433 1442 1446 1455 1456 1693 2677 2851 2870 2929 2936 2942 2942 2959 3001 3001 3004 3011 3014 3015 3020 3041 3061 3249", "structure_Å": "Ni1 0.00 0.00 0.24; C2 0.37 -0.04 3.26; H3 0.00 0.34 2.27; H4 -0.52 -0.32 3.84; H5 0.88 0.80 3.75; C6 1.28 -1.22 3.05; N7 2.47 -1.40 3.43; C8 3.16 -0.44 4.28; H9 2.44 0.12 4.91; C10 4.10 -1.22 5.21; H11 3.54 -1.94 5.82; H12 4.63 -0.54 5.88; H13 4.83 -1.78 4.61; C14 3.94 0.55 3.42; H15 3.27 1.15 2.78; H16 4.65 0.02 2.77; H17 4.51 1.25 4.06; N18 0.66 -2.28 2.25; C19 0.72 -3.69 2.82; H20 0.15 -4.27 2.06; C21 2.11 -4.29 2.91; H22 2.72 -4.06 2.03; H23 2.65 -3.92 3.79; H24 2.01 -5.38 2.99; C25 -0.04 -3.74 4.14; H26 -1.08 -3.38 4.02; H27 -0.09 -4.78 4.49; H28 0.46 -3.15 4.91; H29 -0.35 -2.07 2.19; Ni(s) -0.68 -1.70 -1.59; Ni(s) 1.66 -0.27 -1.45; Si(s) 0.91 1.86 -0.60; Si(s) -2.11 -0.33 -0.19; Ni(s) -1.51 2.03 -0.25; Si(s) 0.96 -2.09 0.15"}}, "notes": ["Whatever has over nine atoms other than H is in a wider cell than the rest. Each energy is taken against its own cell's clean slab."], "run_times": ["a search for a fragment's poses with the learned potential PET-MAD (148 atoms): 2,140 s on 16 vCPUs (Intel Xeon).", "a search for a step's saddles with the learned potential PET-MAD (149 atoms): 6,358 s on 16 vCPUs (AMD EPYC).", "rev-vdW-DF2 search for a saddle and its ends in our DFT code, with the learned potential PET-MAD choosing the steps, 2 runs (149 atoms): 1,205 to 12,716 s each on 16 vCPUs (AMD EPYC, Intel Xeon).", "rev-vdW-DF2 relaxation of a slab in our DFT code (120 atoms): 55 s on 16 vCPUs (AMD EPYC).", "rev-vdW-DF2 single point on a slab in our DFT code, with a search for lower electronic states, 3 runs (120 to 149 atoms): 36 to 1,712 s each on 16 vCPUs (AMD EPYC, Intel Xeon).", "r²SCAN+rVV10 single point on a slab in our DFT code, with a search for lower electronic states, 2 runs (120 to 149 atoms): 214 to 645 s each on 16 vCPUs (AMD EPYC, Intel Xeon).", "optB88-vdW single point on a slab in our DFT code, with a search for lower electronic states, 2 runs (120 to 149 atoms): 69 to 207 s each on 16 vCPUs (AMD EPYC, Intel Xeon).", "RPBE single point on a slab in our DFT code, with a search for lower electronic states, 2 runs (120 to 149 atoms): 54 to 77 s each on 16 vCPUs (AMD EPYC).", "searches for saddles and their ends with a learned potential, and not DFT (149 atoms): 40 s on one shared H100.", "rev-vdW-DF2 force constants of an adsorbate by finite differences in our DFT code, 5 runs (149 atoms): 945 to 3,562 s each on 16 vCPUs (AMD EPYC, Intel Xeon)."]}